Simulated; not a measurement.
{"material": "amorphous SiO₂/largely crystalline HfO₂ with an oxide layer of Ga, at 10.9×10¹⁴ cations/cm²", "family": "thinner and thicker dipole layers between amorphous silica and largely crystalline hafnia", "design": {"dopant": "Ga", "codopant": null, "share": 50, "cations": 12}, "added_cations_1e14_per_cm2": {"Ga": 10.88}, "method": "Learned potentials made this structure. NEP89 quenched the two films, and PET-MAD relaxed them, and then, with every mass set to 25 u, melted the middle of the stack at 5000 K, held it at 3200 K for 4.5 ps, cooled it to 1400 K in 9 ps and then to 100 K, and relaxed it. r²SCAN at 500 eV (PAW, Γ point, dipole correction) then relaxed it for up to 12 steps, towards 0.12 eV/Å. Atoms tagged 0 stayed where the potentials put them, and those tagged 2 moved as one body. The undoped stacks' and crystalline oxides' values were calculated beforehand in the DFT code, with the same PAW files. A threshold shift is the vacuum step of a blank, which is the same stack with a layer of HfO₂, less this stack's. The blank's layer has as many cations as this one. What HSE06 adds to the blank is taken from a blank with eight. No cell was tested for whether bonds still join the silica to the hafnia.", "check_against_measurements": "At this dose the method failed its check. With La, Al and Y, mean shifts from the blank were 0.37 V off, where predicting no shift gives 0.29, though the three came out in the measured order. From the stack with no layer, which wasn't the check's zero, they were 0.20 V off. The measured values were interpolated or scaled from other doses, and the other elements and quantities are unchecked at this one. No measured shift was compared for Ga.", "limits": "There is no silicon channel, gate metal or fixed charge, and the layer was put at the interface by hand. The potentials have no explicit long-range electrostatics. PET-MAD's energies favour large dipoles more than r²SCAN's do, so it probably exaggerates differences between layers. The slab's free faces can set its gap. The melt's height is fixed by an assumed volume for each oxide, which the added thickness mostly repeats.", "note": "This is one small glass. Its step scatters from glass to glass by 0.6 to 1.2 V, depending on the layer, so only the mean of many is a prediction. A state's shares are as the DFT code divides it among the atoms, and another division would give other shares.", "zero_of_the_shifts": "The blank only adds HfO₂ to HfO₂, which should shift nothing, yet its vacuum step lies 0.41 ± 0.05 V from that of the stack with no layer, for an unknown cause. So the zero of these shifts is unsure by about that much, and those from the blank were mostly more negative than the measured ones.", "threshold_shift_of_all_cells_V": {"mean": 0.132, "standard_error": 0.076, "cells": 128, "mean_from_the_stack_with_no_layer": 0.542}, "r2SCAN": {"vacuum_step_hafnia_less_silica_eV": -1.317, "slab_gap_eV": 4.135, "highest_filled_state_shares": {"O": 0.92, "Si": 0.0, "Hf": 0.08, "Ga": 0.0}, "lowest_empty_state_shares": {"O": 0.58, "Si": 0.05, "Hf": 0.11, "Ga": 0.26}, "threshold_shift_V": 0.205, "largest_force_left_eV_per_angstrom": 0.089, "dopants": {"Ga": {"effective_coordination_number": 4.18, "oxygen_bond_angstrom": 1.885, "share_of_its_oxygens_on_Si": 0.45, "share_of_its_oxygens_on_Hf": 0.68}}, "Si_O_Si_bridges": 37, "oxygens_on_one_Si": 22, "O_O_bonds": 0}, "structure_from_the_learned_potentials": {"cell_angstrom": [10.5, 10.5, 30.0], "elements": "O O O Si O Si Si Si O O O O O O Si O Si Si O O O O O O Si O Si O O Si Si Si O Si O O O Si Si O O O O O O O O Si O O O Si O Si O O O O O O Si O Si O Si O Si O Si O Si O O O O O O O Hf O O O O O O Hf Hf Hf O Hf O Hf O O Hf O O O O O O O O O O Hf O O Hf O O O O Hf O Hf Hf O O O O Hf O Hf O O Hf O O O Hf Hf O O Hf Hf Hf Hf O Hf Hf O O Hf Ga O Ga O O O Ga O O O O O Ga Ga Ga O O Ga O O O Ga Ga O O Ga O O Ga Ga", "tags": "101000111111111001111000110001010101111100111011101011100000001001110000112112112122122211111222121211211222112211112222212112211111212222212221111111111111111111111111111111", "positions_angstrom": [[9.37, 8.075, 10.406], [4.009, 0.845, 5.975], [1.54, 9.61, 12.598], [4.506, 9.771, 6.09], [3.148, 3.468, 6.442], [2.521, 4.906, 7.039], [5.629, 6.519, 10.333], [8.632, 2.996, 9.413], [5.002, 3.811, 12.838], [10.431, 9.411, 18.894], [7.575, 9.548, 18.993], [6.266, 7.571, 16.926], [3.192, 8.069, 14.692], [9.5, 2.992, 10.805], [9.176, 4.014, 12.017], [4.399, 2.02, 8.335], [7.486, 9.611, 6.282], [3.728, 5.151, 9.989], [7.616, 3.726, 12.589], [4.016, 6.626, 10.7], [7.283, 8.428, 14.736], [7.993, 0.663, 6.14], [10.472, 0.589, 6.525], [8.596, 8.468, 5.867], [4.879, 10.492, 12.247], [9.256, 5.502, 11.34], [9.773, 7.464, 6.423], [3.448, 8.718, 5.379], [9.188, 4.302, 8.552], [3.395, 4.268, 12.78], [3.411, 1.947, 7.038], [7.621, 6.998, 14.079], [0.634, 7.739, 5.534], [6.58, 6.161, 17.598], [2.069, 1.305, 7.696], [2.64, 0.271, 10.183], [2.374, 3.219, 13.474], [7.228, 9.885, 14.009], [2.48, 6.618, 14.715], [7.098, 2.91, 9.89], [2.666, 6.396, 6.331], [0.243, 10.16, 8.92], [8.701, 10.416, 13.732], [3.001, 4.28, 11.144], [3.201, 5.661, 13.573], [9.349, 5.873, 6.35], [5.65, 10.003, 9.864], [2.355, 9.498, 11.126], [1.458, 8.378, 10.268], [8.902, 1.745, 8.418], [5.402, 4.846, 10.094], [9.834, 4.478, 7.064], [7.015, 6.787, 11.052], [0.816, 2.81, 13.748], [0.663, 2.531, 15.369], [1.863, 9.152, 7.219], [10.144, 7.732, 8.0], [6.03, 9.548, 5.509], [9.42, 3.087, 6.259], [0.948, 4.583, 7.213], [9.185, 1.55, 6.818], [3.348, 5.159, 8.396], [8.614, 6.98, 11.34], [7.209, 9.273, 7.844], [2.166, 7.961, 6.105], [8.448, 5.975, 15.028], [0.065, 8.574, 9.371], [2.306, 0.55, 18.668], [1.078, 0.036, 7.58], [4.611, 9.432, 7.688], [5.838, 8.989, 8.642], [5.655, 7.423, 9.031], [5.432, 0.933, 17.356], [8.228, 3.182, 15.316], [1.705, 4.295, 24.569], [8.387, 10.112, 16.839], [8.766, 1.258, 20.147], [4.144, 0.786, 24.619], [6.48, 9.554, 17.133], [0.774, 4.305, 20.994], [1.74, 2.549, 22.612], [3.362, 2.495, 20.167], [1.704, 0.795, 24.565], [6.956, 7.79, 24.57], [4.078, 0.393, 13.636], [5.581, 4.289, 23.096], [0.333, 4.292, 23.093], [8.249, 6.038, 24.193], [0.576, 6.135, 18.86], [1.389, 2.522, 20.325], [6.344, 6.072, 13.797], [1.695, 6.132, 20.512], [8.201, 4.31, 20.508], [4.146, 4.288, 24.62], [5.581, 0.788, 23.096], [9.394, 0.791, 24.621], [10.311, 0.989, 17.246], [1.742, 9.54, 22.611], [3.895, 9.272, 11.726], [9.397, 4.29, 24.619], [2.961, 3.148, 17.09], [0.527, 7.807, 20.9], [9.712, 2.543, 22.803], [6.012, 0.715, 20.767], [0.461, 1.514, 12.912], [8.248, 9.538, 24.195], [9.718, 9.543, 22.806], [4.464, 2.538, 22.806], [9.644, 7.539, 19.043], [2.88, 7.715, 19.945], [6.991, 6.041, 22.61], [9.716, 6.041, 22.8], [3.497, 10.211, 20.673], [7.345, 2.548, 20.327], [5.777, 7.871, 20.935], [6.717, 4.217, 14.509], [8.246, 2.54, 24.196], [4.466, 9.537, 22.803], [6.992, 9.535, 22.612], [6.956, 4.292, 24.566], [1.706, 7.789, 24.563], [1.84, 1.538, 16.981], [1.742, 6.037, 22.607], [1.831, 4.739, 17.542], [2.97, 5.046, 19.283], [4.466, 6.038, 22.803], [0.33, 0.794, 23.096], [0.708, 0.77, 20.975], [0.728, 9.875, 15.049], [5.622, 4.463, 21.026], [1.697, 9.603, 20.337], [4.406, 0.775, 19.336], [9.398, 7.788, 24.616], [6.323, 0.069, 15.199], [0.333, 7.789, 23.091], [5.584, 7.787, 23.096], [2.997, 6.037, 24.192], [2.996, 2.54, 24.194], [4.146, 7.787, 24.62], [7.156, 5.966, 20.497], [2.997, 9.537, 24.194], [6.99, 2.538, 22.613], [6.953, 0.789, 24.566], [9.523, 2.967, 16.732], [4.755, 1.107, 15.313], [6.392, 4.809, 16.711], [4.613, 7.787, 19.475], [10.263, 3.957, 13.22], [9.923, 7.771, 16.886], [5.621, 2.856, 18.988], [6.262, 2.78, 17.202], [5.01, 1.437, 11.383], [2.621, 5.937, 16.208], [5.544, 6.132, 18.944], [7.997, 6.233, 18.45], [7.958, 2.566, 18.006], [9.074, 0.279, 18.645], [2.602, 9.729, 14.351], [7.004, 9.358, 20.718], [8.6, 7.503, 12.865], [8.346, 7.622, 20.624], [10.468, 10.382, 13.399], [5.497, 2.796, 15.439], [0.879, 6.711, 14.448], [3.078, 0.45, 15.825], [4.39, 4.004, 19.772], [10.12, 6.344, 15.681], [10.431, 4.797, 16.653], [0.758, 3.025, 18.429], [6.079, 3.194, 11.358], [4.938, 9.325, 18.563], [6.35, 9.946, 12.651], [10.081, 9.571, 16.435], [4.333, 0.807, 9.656]]}, "structure_after_r2SCAN": {"cell_angstrom": [10.5, 10.5, 30.0], "elements": "O O O Si O Si Si Si O O O O O O Si O Si Si O O O O O O Si O Si O O Si Si Si O Si O O O Si Si O O O O O O O O Si O O O Si O Si O O O O O O Si O Si O Si O Si O Si O Si O O O O O O O Hf O O O O O O Hf Hf Hf O Hf O Hf O O Hf O O O O O O O O O O Hf O O Hf O O O O Hf O Hf Hf O O O O Hf O Hf O O Hf O O O Hf Hf O O Hf Hf Hf Hf O Hf Hf O O Hf Ga O Ga O O O Ga O O O O O Ga Ga Ga O O Ga O O O Ga Ga O O Ga O O Ga Ga", "tags": "101000111111111001111000110001010101111100111011101011100000001001110000112112112122122211111222121211211222112211112222212112211111212222212221111111111111111111111111111111", "positions_angstrom": [[9.419, 8.109, 10.397], [4.009, 0.845, 5.975], [1.62, 9.578, 12.483], [4.506, 9.771, 6.09], [3.148, 3.468, 6.442], [2.521, 4.906, 7.039], [5.675, 6.485, 10.305], [8.66, 2.994, 9.403], [5.086, 3.844, 12.744], [10.552, 9.396, 18.673], [7.687, 9.526, 18.762], [6.356, 7.546, 16.712], [3.277, 8.079, 14.566], [9.555, 2.998, 10.769], [9.262, 4.049, 11.96], [4.399, 2.02, 8.335], [7.486, 9.611, 6.282], [3.779, 5.126, 9.959], [7.706, 3.788, 12.522], [4.07, 6.575, 10.711], [7.405, 8.521, 14.678], [7.993, 0.663, 6.14], [10.472, 0.589, 6.525], [8.596, 8.468, 5.867], [4.982, 10.411, 12.095], [9.358, 5.539, 11.298], [9.773, 7.464, 6.423], [3.448, 8.718, 5.379], [9.188, 4.302, 8.552], [3.479, 4.269, 12.696], [3.411, 1.947, 7.038], [7.654, 7.051, 14.034], [0.634, 7.739, 5.534], [6.682, 6.164, 17.414], [2.069, 1.305, 7.696], [2.681, 0.246, 10.119], [2.494, 3.223, 13.433], [7.356, 9.925, 13.824], [2.557, 6.638, 14.548], [7.132, 2.899, 9.868], [2.666, 6.396, 6.331], [0.243, 10.16, 8.92], [8.808, 10.457, 13.473], [3.06, 4.212, 11.074], [3.277, 5.688, 13.415], [9.349, 5.873, 6.35], [5.678, 10.014, 9.86], [2.429, 9.447, 11.03], [1.528, 8.339, 10.165], [8.902, 1.745, 8.418], [5.453, 4.834, 10.003], [9.834, 4.478, 7.064], [7.08, 6.747, 10.992], [0.93, 2.806, 13.615], [0.738, 2.483, 15.216], [1.863, 9.152, 7.219], [10.144, 7.732, 8.0], [6.03, 9.548, 5.509], [9.42, 3.087, 6.259], [0.948, 4.583, 7.213], [9.185, 1.55, 6.818], [3.348, 5.159, 8.396], [8.667, 6.993, 11.299], [7.209, 9.273, 7.844], [2.166, 7.961, 6.105], [8.502, 6.003, 14.935], [0.1, 8.572, 9.348], [2.433, 0.525, 18.472], [1.078, 0.036, 7.58], [4.611, 9.432, 7.688], [5.838, 8.989, 8.642], [5.655, 7.423, 9.031], [5.557, 0.911, 17.146], [8.316, 3.209, 15.192], [1.84, 4.284, 24.348], [8.513, 10.122, 16.626], [8.892, 1.24, 19.966], [4.279, 0.775, 24.398], [6.616, 9.534, 16.87], [0.893, 4.296, 20.78], [1.875, 2.538, 22.391], [3.474, 2.465, 19.958], [1.839, 0.784, 24.344], [7.092, 7.779, 24.348], [4.189, 0.319, 13.491], [5.716, 4.278, 22.874], [0.468, 4.281, 22.872], [8.385, 6.028, 23.972], [0.677, 6.113, 18.653], [1.508, 2.512, 20.125], [6.366, 6.147, 13.754], [1.803, 6.123, 20.293], [8.303, 4.298, 20.286], [4.282, 4.277, 24.398], [5.716, 0.777, 22.875], [9.529, 0.78, 24.4], [10.427, 0.984, 17.098], [1.877, 9.529, 22.39], [3.965, 9.198, 11.608], [9.532, 4.279, 24.398], [3.065, 3.142, 16.899], [0.642, 7.796, 20.682], [9.848, 2.532, 22.582], [6.137, 0.702, 20.545], [0.618, 1.529, 12.737], [8.383, 9.527, 23.974], [9.853, 9.532, 22.584], [4.6, 2.527, 22.585], [9.755, 7.529, 18.836], [2.979, 7.696, 19.682], [7.126, 6.03, 22.389], [9.851, 6.03, 22.579], [3.654, 10.135, 20.439], [7.464, 2.527, 20.099], [5.88, 7.867, 20.718], [6.794, 4.268, 14.42], [8.382, 2.529, 23.975], [4.601, 9.526, 22.582], [7.128, 9.524, 22.391], [7.091, 4.281, 24.345], [1.841, 7.778, 24.342], [1.945, 1.535, 16.811], [1.877, 6.026, 22.386], [1.939, 4.734, 17.354], [3.086, 5.026, 19.092], [4.602, 6.027, 22.582], [0.465, 0.783, 22.875], [0.851, 0.753, 20.76], [0.828, 9.909, 14.891], [5.734, 4.454, 20.806], [1.834, 9.582, 20.114], [4.534, 0.737, 19.119], [9.533, 7.777, 24.394], [6.483, 0.183, 14.98], [0.468, 7.778, 22.87], [5.72, 7.776, 22.875], [3.132, 6.026, 23.97], [3.131, 2.529, 23.973], [4.281, 7.776, 24.398], [7.262, 5.95, 20.284], [3.133, 9.526, 23.972], [7.125, 2.528, 22.392], [7.088, 0.778, 24.345], [9.633, 2.96, 16.571], [4.85, 1.116, 15.135], [6.483, 4.799, 16.558], [4.722, 7.796, 19.248], [10.38, 3.971, 13.132], [10.036, 7.764, 16.693], [5.725, 2.835, 18.784], [6.375, 2.742, 17.013], [5.084, 1.424, 11.336], [2.705, 5.938, 16.025], [5.655, 6.132, 18.753], [8.109, 6.233, 18.242], [8.058, 2.528, 17.843], [9.181, 0.27, 18.454], [2.699, 9.732, 14.21], [7.147, 9.316, 20.498], [8.62, 7.539, 12.809], [8.453, 7.621, 20.418], [10.584, 10.412, 13.239], [5.584, 2.811, 15.27], [0.961, 6.737, 14.258], [3.186, 0.449, 15.666], [4.497, 3.974, 19.564], [10.22, 6.334, 15.493], [10.552, 4.782, 16.441], [0.873, 3.022, 18.228], [6.135, 3.176, 11.32], [5.065, 9.308, 18.31], [6.444, 9.841, 12.494], [10.224, 9.571, 16.3], [4.353, 0.817, 9.631]]}, "run_times": ["melt and quench of 2 cells with the learned potential PET-MAD, 64 runs (174 atoms): 2,351 to 6,699 s each on 4 vCPUs (AMD EPYC, Intel Xeon).", "r²SCAN relaxation, 128 runs (174 atoms): 99 to 1,350 s each on 16 vCPUs (AMD EPYC, Intel Xeon).", "HSE06 single point, 4 runs (174 atoms): 418 to 975 s each on 16 vCPUs (AMD EPYC, Intel Xeon)."]}